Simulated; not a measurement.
{"series": "dissociative adsorption, as the site changes (reaction: H₂O(g) → OH* + H*; crystal: GaAs; face: (110); cover of the other sites: none)", "what_changes": "the site", "about": "These values are gathered from the members' own records, and the series may have further members that aren't given here. A pair of members is compared in the methods that have both. The methods disagree on it if two put it in opposite orders, each by more than any stated margin, and it's otherwise too close to tell if one is within that margin. Signs are counted likewise. A percentage is null where the mean size is within the margin. Agreement between methods doesn't show that they're right.", "quantities": [{"quantity": "the barrier from the lowest earlier minimum on the surface to the saddle, in eV", "methods_and_checks": ["Plane-wave PAW DFT on slabs in the DFT code, with no zero-point terms. A learned potential proposed the structures, r²SCAN+rVV10 converged them, and any other method is a single point on those. This sort of step missed our check against measurements. Against 3 measured activation energies of hydrides' and HCl's sticking on Si(001) and Ge(001), with zero-point terms added and the lowest of our mechanisms for each, r²SCAN+rVV10 was off by 0.33 eV on average (98% of their mean size), and too low in each. On the same structures the error was 0.26 eV (77%) in HSE06-D3(BJ), 0.21 eV (62%) in rev-vdW-DF2, 0.19 eV (57%) in RPBE. An apparent activation energy of sticking is only a rough measure of the saddle's energy from the gas. RPBE has no dispersion term, so can put a state that dispersion binds, as it does a large adsorbed molecule, far too high. The methods' agreement is therefore also counted without it."], "members": [{"member": "at two bonded surface atoms (bare Ga and bare As)", "r²SCAN+rVV10": 1.53, "HSE06-D3(BJ)": 1.63, "rev-vdW-DF2": 1.44, "RPBE": 1.43, "ωB97M-V": 1.71}, {"member": "at two top atoms that face each other across a trough (bare Ga and bare As)", "r²SCAN+rVV10": 0.95, "HSE06-D3(BJ)": 1.04, "rev-vdW-DF2": 0.86, "RPBE": 0.91, "ωB97M-V": 1.12}], "agreement": {"margin": 0.03, "all methods but RPBE": {"on_each_member's_sign": {"agree": 2, "disagree": 0}, "on_each_pair's_order": {"agree": 1, "disagree": 0}}, "all methods": {"on_each_member's_sign": {"agree": 2, "disagree": 0}, "on_each_pair's_order": {"agree": 1, "disagree": 0}}, "HSE06-D3(BJ) against r²SCAN+rVV10": {"on_each_member's_sign": {"agree": 2, "disagree": 0}, "on_each_pair's_order": {"agree": 1, "disagree": 0}, "mean_difference": 0.095, "mean_absolute_difference_as_percent_of_the_mean_size": 7.7, "mean_absolute_difference_in_changes_between_members_as_percent_of_their_mean_size": 1.7}, "rev-vdW-DF2 against r²SCAN+rVV10": {"on_each_member's_sign": {"agree": 2, "disagree": 0}, "on_each_pair's_order": {"agree": 1, "disagree": 0}, "mean_difference": -0.09, "mean_absolute_difference_as_percent_of_the_mean_size": 7.3, "mean_absolute_difference_in_changes_between_members_as_percent_of_their_mean_size": 0.0}, "ωB97M-V against r²SCAN+rVV10": {"on_each_member's_sign": {"agree": 2, "disagree": 0}, "on_each_pair's_order": {"agree": 1, "disagree": 0}, "mean_difference": 0.175, "mean_absolute_difference_as_percent_of_the_mean_size": 14.1, "mean_absolute_difference_in_changes_between_members_as_percent_of_their_mean_size": 1.7}, "RPBE against r²SCAN+rVV10": {"on_each_member's_sign": {"agree": 2, "disagree": 0}, "on_each_pair's_order": {"agree": 1, "disagree": 0}, "mean_difference": -0.07, "mean_absolute_difference_as_percent_of_the_mean_size": 5.6, "mean_absolute_difference_in_changes_between_members_as_percent_of_their_mean_size": 10.3}}}, {"quantity": "the largest rise on the whole way from the reactants to the products, any desorption included, in eV", "methods_and_checks": ["Plane-wave PAW DFT on slabs in the DFT code, with no zero-point terms. A learned potential proposed the structures, r²SCAN+rVV10 converged them, and any other method is a single point on those. This sort of step missed our check against measurements. Against 3 measured activation energies of hydrides' and HCl's sticking on Si(001) and Ge(001), with zero-point terms added and the lowest of our mechanisms for each, r²SCAN+rVV10 was off by 0.33 eV on average (98% of their mean size), and too low in each. On the same structures the error was 0.26 eV (77%) in HSE06-D3(BJ), 0.21 eV (62%) in rev-vdW-DF2, 0.19 eV (57%) in RPBE. An apparent activation energy of sticking is only a rough measure of the saddle's energy from the gas. RPBE has no dispersion term, so can put a state that dispersion binds, as it does a large adsorbed molecule, far too high. The methods' agreement is therefore also counted without it."], "members": [{"member": "at two bonded surface atoms (bare Ga and bare As)", "r²SCAN+rVV10": 1.53, "HSE06-D3(BJ)": 1.63, "rev-vdW-DF2": 1.44, "RPBE": 1.43, "ωB97M-V": 1.71}, {"member": "at two top atoms that face each other across a trough (bare Ga and bare As)", "r²SCAN+rVV10": 0.95, "HSE06-D3(BJ)": 1.04, "rev-vdW-DF2": 0.86, "RPBE": 0.91, "ωB97M-V": 1.12}], "agreement": {"margin": 0.03, "all methods but RPBE": {"on_each_member's_sign": {"agree": 2, "disagree": 0}, "on_each_pair's_order": {"agree": 1, "disagree": 0}}, "all methods": {"on_each_member's_sign": {"agree": 2, "disagree": 0}, "on_each_pair's_order": {"agree": 1, "disagree": 0}}, "HSE06-D3(BJ) against r²SCAN+rVV10": {"on_each_member's_sign": {"agree": 2, "disagree": 0}, "on_each_pair's_order": {"agree": 1, "disagree": 0}, "mean_difference": 0.095, "mean_absolute_difference_as_percent_of_the_mean_size": 7.7, "mean_absolute_difference_in_changes_between_members_as_percent_of_their_mean_size": 1.7}, "rev-vdW-DF2 against r²SCAN+rVV10": {"on_each_member's_sign": {"agree": 2, "disagree": 0}, "on_each_pair's_order": {"agree": 1, "disagree": 0}, "mean_difference": -0.09, "mean_absolute_difference_as_percent_of_the_mean_size": 7.3, "mean_absolute_difference_in_changes_between_members_as_percent_of_their_mean_size": 0.0}, "ωB97M-V against r²SCAN+rVV10": {"on_each_member's_sign": {"agree": 2, "disagree": 0}, "on_each_pair's_order": {"agree": 1, "disagree": 0}, "mean_difference": 0.175, "mean_absolute_difference_as_percent_of_the_mean_size": 14.1, "mean_absolute_difference_in_changes_between_members_as_percent_of_their_mean_size": 1.7}, "RPBE against r²SCAN+rVV10": {"on_each_member's_sign": {"agree": 2, "disagree": 0}, "on_each_pair's_order": {"agree": 1, "disagree": 0}, "mean_difference": -0.07, "mean_absolute_difference_as_percent_of_the_mean_size": 5.6, "mean_absolute_difference_in_changes_between_members_as_percent_of_their_mean_size": 10.3}}}, {"quantity": "the saddle's energy from the gas, in eV", "methods_and_checks": ["Plane-wave PAW DFT on slabs in the DFT code, with no zero-point terms. A learned potential proposed the structures, r²SCAN+rVV10 converged them, and any other method is a single point on those. This sort of step missed our check against measurements. Against 3 measured activation energies of hydrides' and HCl's sticking on Si(001) and Ge(001), with zero-point terms added and the lowest of our mechanisms for each, r²SCAN+rVV10 was off by 0.33 eV on average (98% of their mean size), and too low in each. On the same structures the error was 0.26 eV (77%) in HSE06-D3(BJ), 0.21 eV (62%) in rev-vdW-DF2, 0.19 eV (57%) in RPBE. An apparent activation energy of sticking is only a rough measure of the saddle's energy from the gas. RPBE has no dispersion term, so can put a state that dispersion binds, as it does a large adsorbed molecule, far too high. The methods' agreement is therefore also counted without it."], "members": [{"member": "at two bonded surface atoms (bare Ga and bare As)", "r²SCAN+rVV10": 0.56, "HSE06-D3(BJ)": 0.71, "rev-vdW-DF2": 0.65, "RPBE": 1.02, "ωB97M-V": 0.78}, {"member": "at two top atoms that face each other across a trough (bare Ga and bare As)", "r²SCAN+rVV10": -0.02, "HSE06-D3(BJ)": 0.12, "rev-vdW-DF2": 0.07, "RPBE": 0.49, "ωB97M-V": 0.19}], "agreement": {"margin": 0.03, "all methods but RPBE": {"on_each_member's_sign": {"agree": 1, "disagree": 0, "too_close_to_tell": 1}, "on_each_pair's_order": {"agree": 1, "disagree": 0}}, "all methods": {"on_each_member's_sign": {"agree": 1, "disagree": 0, "too_close_to_tell": 1}, "on_each_pair's_order": {"agree": 1, "disagree": 0}}, "HSE06-D3(BJ) against r²SCAN+rVV10": {"on_each_member's_sign": {"agree": 1, "disagree": 0, "too_close_to_tell": 1}, "on_each_pair's_order": {"agree": 1, "disagree": 0}, "mean_difference": 0.145, "mean_absolute_difference_as_percent_of_the_mean_size": 50.0, "mean_absolute_difference_in_changes_between_members_as_percent_of_their_mean_size": 1.7}, "rev-vdW-DF2 against r²SCAN+rVV10": {"on_each_member's_sign": {"agree": 1, "disagree": 0, "too_close_to_tell": 1}, "on_each_pair's_order": {"agree": 1, "disagree": 0}, "mean_difference": 0.09, "mean_absolute_difference_as_percent_of_the_mean_size": 31.0, "mean_absolute_difference_in_changes_between_members_as_percent_of_their_mean_size": 0.0}, "ωB97M-V against r²SCAN+rVV10": {"on_each_member's_sign": {"agree": 1, "disagree": 0, "too_close_to_tell": 1}, "on_each_pair's_order": {"agree": 1, "disagree": 0}, "mean_difference": 0.215, "mean_absolute_difference_as_percent_of_the_mean_size": 74.1, "mean_absolute_difference_in_changes_between_members_as_percent_of_their_mean_size": 1.7}, "RPBE against r²SCAN+rVV10": {"on_each_member's_sign": {"agree": 1, "disagree": 0, "too_close_to_tell": 1}, "on_each_pair's_order": {"agree": 1, "disagree": 0}, "mean_difference": 0.485, "mean_absolute_difference_as_percent_of_the_mean_size": 167.2, "mean_absolute_difference_in_changes_between_members_as_percent_of_their_mean_size": 8.6}}}, {"quantity": "the adsorption energy, in eV", "methods_and_checks": ["Plane-wave PAW DFT on slabs in the DFT code, with no zero-point terms. A learned potential proposed the structures, r²SCAN+rVV10 converged them, and any other method is a single point on those. This sort of step missed our check against measurements. Against 3 measured activation energies of hydrides' and HCl's sticking on Si(001) and Ge(001), with zero-point terms added and the lowest of our mechanisms for each, r²SCAN+rVV10 was off by 0.33 eV on average (98% of their mean size), and too low in each. On the same structures the error was 0.26 eV (77%) in HSE06-D3(BJ), 0.21 eV (62%) in rev-vdW-DF2, 0.19 eV (57%) in RPBE. An apparent activation energy of sticking is only a rough measure of the saddle's energy from the gas. RPBE has no dispersion term, so can put a state that dispersion binds, as it does a large adsorbed molecule, far too high. The methods' agreement is therefore also counted without it."], "members": [{"member": "at two bonded surface atoms (bare Ga and bare As)", "r²SCAN+rVV10": -0.97, "HSE06-D3(BJ)": -0.92, "rev-vdW-DF2": -0.8, "RPBE": -0.41, "ωB97M-V": -0.93}, {"member": "at two top atoms that face each other across a trough (bare Ga and bare As)", "r²SCAN+rVV10": -0.97, "HSE06-D3(BJ)": -0.92, "rev-vdW-DF2": -0.79, "RPBE": -0.41, "ωB97M-V": -0.93}], "agreement": {"margin": 0.03, "all methods but RPBE": {"on_each_member's_sign": {"agree": 2, "disagree": 0}, "on_each_pair's_order": {"agree": 0, "disagree": 0, "too_close_to_tell": 1}}, "all methods": {"on_each_member's_sign": {"agree": 2, "disagree": 0}, "on_each_pair's_order": {"agree": 0, "disagree": 0, "too_close_to_tell": 1}}, "HSE06-D3(BJ) against r²SCAN+rVV10": {"on_each_member's_sign": {"agree": 2, "disagree": 0}, "on_each_pair's_order": {"agree": 0, "disagree": 0, "too_close_to_tell": 1}, "mean_difference": 0.05, "mean_absolute_difference_as_percent_of_the_mean_size": 5.2, "mean_absolute_difference_in_changes_between_members_as_percent_of_their_mean_size": null}, "rev-vdW-DF2 against r²SCAN+rVV10": {"on_each_member's_sign": {"agree": 2, "disagree": 0}, "on_each_pair's_order": {"agree": 0, "disagree": 0, "too_close_to_tell": 1}, "mean_difference": 0.175, "mean_absolute_difference_as_percent_of_the_mean_size": 18.0, "mean_absolute_difference_in_changes_between_members_as_percent_of_their_mean_size": null}, "ωB97M-V against r²SCAN+rVV10": {"on_each_member's_sign": {"agree": 2, "disagree": 0}, "on_each_pair's_order": {"agree": 0, "disagree": 0, "too_close_to_tell": 1}, "mean_difference": 0.04, "mean_absolute_difference_as_percent_of_the_mean_size": 4.1, "mean_absolute_difference_in_changes_between_members_as_percent_of_their_mean_size": null}, "RPBE against r²SCAN+rVV10": {"on_each_member's_sign": {"agree": 2, "disagree": 0}, "on_each_pair's_order": {"agree": 0, "disagree": 0, "too_close_to_tell": 1}, "mean_difference": 0.56, "mean_absolute_difference_as_percent_of_the_mean_size": 57.7, "mean_absolute_difference_in_changes_between_members_as_percent_of_their_mean_size": null}}}, {"quantity": "the reaction energy, in eV", "methods_and_checks": ["Plane-wave PAW DFT on slabs in the DFT code, with no zero-point terms. A learned potential proposed the structures, r²SCAN+rVV10 converged them, and any other method is a single point on those. This sort of step missed our check against measurements. Against 3 measured activation energies of hydrides' and HCl's sticking on Si(001) and Ge(001), with zero-point terms added and the lowest of our mechanisms for each, r²SCAN+rVV10 was off by 0.33 eV on average (98% of their mean size), and too low in each. On the same structures the error was 0.26 eV (77%) in HSE06-D3(BJ), 0.21 eV (62%) in rev-vdW-DF2, 0.19 eV (57%) in RPBE. An apparent activation energy of sticking is only a rough measure of the saddle's energy from the gas. RPBE has no dispersion term, so can put a state that dispersion binds, as it does a large adsorbed molecule, far too high. The methods' agreement is therefore also counted without it."], "members": [{"member": "at two bonded surface atoms (bare Ga and bare As)", "r²SCAN+rVV10": -0.54, "HSE06-D3(BJ)": -0.45, "rev-vdW-DF2": -0.35, "RPBE": 0.0, "ωB97M-V": -0.5}, {"member": "at two top atoms that face each other across a trough (bare Ga and bare As)", "r²SCAN+rVV10": -0.23, "HSE06-D3(BJ)": -0.12, "rev-vdW-DF2": -0.09, "RPBE": 0.29, "ωB97M-V": -0.17}], "agreement": {"margin": 0.03, "all methods but RPBE": {"on_each_member's_sign": {"agree": 2, "disagree": 0}, "on_each_pair's_order": {"agree": 1, "disagree": 0}}, "all methods": {"on_each_member's_sign": {"agree": 0, "disagree": 1, "too_close_to_tell": 1}, "on_each_pair's_order": {"agree": 1, "disagree": 0}}, "HSE06-D3(BJ) against r²SCAN+rVV10": {"on_each_member's_sign": {"agree": 2, "disagree": 0}, "on_each_pair's_order": {"agree": 1, "disagree": 0}, "mean_difference": 0.1, "mean_absolute_difference_as_percent_of_the_mean_size": 26.0, "mean_absolute_difference_in_changes_between_members_as_percent_of_their_mean_size": 6.5}, "rev-vdW-DF2 against r²SCAN+rVV10": {"on_each_member's_sign": {"agree": 2, "disagree": 0}, "on_each_pair's_order": {"agree": 1, "disagree": 0}, "mean_difference": 0.165, "mean_absolute_difference_as_percent_of_the_mean_size": 42.9, "mean_absolute_difference_in_changes_between_members_as_percent_of_their_mean_size": 16.1}, "ωB97M-V against r²SCAN+rVV10": {"on_each_member's_sign": {"agree": 2, "disagree": 0}, "on_each_pair's_order": {"agree": 1, "disagree": 0}, "mean_difference": 0.05, "mean_absolute_difference_as_percent_of_the_mean_size": 13.0, "mean_absolute_difference_in_changes_between_members_as_percent_of_their_mean_size": 6.5}, "RPBE against r²SCAN+rVV10": {"on_each_member's_sign": {"agree": 0, "disagree": 1, "too_close_to_tell": 1}, "on_each_pair's_order": {"agree": 1, "disagree": 0}, "mean_difference": 0.53, "mean_absolute_difference_as_percent_of_the_mean_size": 137.7, "mean_absolute_difference_in_changes_between_members_as_percent_of_their_mean_size": 6.5}}}]}